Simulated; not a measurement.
{"formula": "BaSrPtGa", "space_group": "R3m", "property": "orbital make-up of the electronic states", "method": {"name": "r²SCAN+rVV10, with Löwdin's projections of the states", "program": "our DFT code", "known_error": "In our tests on 61 crystals, our DFT code and VASP agreed within 0.05 eV on a centre and 1 point on a share nine times in ten, but another choice of orbitals often changes a share by 10 to 60% of itself, and typically moves a centre by 0.1 eV, or by 0.3 for an early metal's d and 0.7 for a metal's p."}, "notes": ["Our DFT code projects the states on free atoms' orbitals, made orthogonal by Löwdin's method, and our own script averages over energy, so counts and shares are approximate.", "A shell's centre is the mean energy of the middle 80% of its filled states, over all its element's atoms, and its marks are the means around their 10% and 90% points. Its count includes its share of the bonds, so a formally empty shell has one too.", "Energies are from the Fermi level, and states are counted down to −12 eV, or −17 for Ba 5p, Ga 4s and Ga 4p. A shell may have gaps between its marks, so its centre is a mean and needn't be a level. Weight in a distant band can pull a mark far out, and the centre too.", "Densities of states are of both spins, and are converged to about 5%, except beside narrow peaks and in dips. Those at the Fermi level are averaged over about 0.1 eV, so beside a steep edge they take in its tail.", "The rest of the states lies in shells that aren't named, such as most elements' outer s, or in no orbital, as between the atoms. Most metals' empty p shells aren't projected on, so their neighbours' counts and shares take in part of that weight.", "The empty d shells of Ba and Sr are projected on for the shares, and not for the counts.", "The d shells of Ba and Sr are wide enough to take in part of the neighbours' states, so their weight at the Fermi level can be too high.", "These states are calculated without spin–orbit coupling, which would split Ba 5p and Pt 5d."], "caution": "The crystal's structure or ground state is in some doubt; see the notes after the results.", "structure": {"cell": {"a": 4.434, "c": 25.066}, "sites": [["Ba", "3a", 0, 0, 0], ["Sr", "3a", 0, 0, 0.1655], ["Pt", "3a", 0, 0, 0.4195], ["Ga", "3a", 0, 0, 0.7534]], "relaxed_in": "r²SCAN+rVV10", "starting_structure": "a calculated one from the Alexandria database"}, "values": {"filled_shells": {"Ba 5p": {"electrons_per_atom": 6.0, "centre_eV": -14.12, "lower_mark_eV": -14.4, "upper_mark_eV": -14.0}, "Pt 5d": {"electrons_per_atom": 9.2, "centre_eV": -3.24, "lower_mark_eV": -4.2, "upper_mark_eV": -2.3}, "Ga 4s": {"electrons_per_atom": 1.6, "centre_eV": -6.28, "lower_mark_eV": -7.7, "upper_mark_eV": -1.4}, "Ga 4p": {"electrons_per_atom": 2.6, "centre_eV": -2.39, "lower_mark_eV": -4.9, "upper_mark_eV": -0.1}}, "states_at_the_fermi_level_per_eV_per_atom": 1.05, "mean_states_per_eV_per_atom_in_ranges_from_the_fermi_level": {"−1.5 to 0 eV": 0.53, "−0.3 to 0 eV": 0.93, "0 to 0.3 eV": 0.78, "0 to 1.5 eV": 0.96}, "shares_at_the_fermi_level_percent": {"Ga 4p": 28, "Ba 5d": 26, "Sr 4d": 19, "Pt 5d": 9, "Ga 4s": 2, "the rest": 16}, "states_at_the_fermi_level_per_eV_per_atom_of_its_element": {"Ba 5d": 1.1, "Sr 4d": 0.8, "Pt 5d": 0.38, "Ga 4s": 0.072, "Ga 4p": 1.18}}, "ground_state": {"method": "r²SCAN+rVV10", "program": "our DFT code", "energy_above_hull_meV_per_atom": 37, "magnetic_order": "ferromagnetic", "kind_of_order_is_decided_in_this_method": false}, "notes_on_the_results": {"notes": ["Within 1.5 eV of the Fermi level the density of states, per eV and atom and averaged over about 0.1 eV, is highest (1.54) at +1.35 eV. Within 1.5 eV of the Fermi level it is lowest (0.14) at −1.25 eV.", "The remaining notes are on the crystal's structure and ground state.", "The magnetic order is undecided, since no order with opposed spins was tried. DFT often gives a metal weak moments that the real one lacks, so this one's may not be real."]}, "run_times": {"this_property": ["Our DFT code, r²SCAN+rVV10 single point with density of states, 4 runs (4 atoms, 17×17×17 k-mesh for the density of states, spin-polarised): from 78 s (9×9×9 k-mesh) to 3.2 min (14×14×14 k-mesh) on 16 vCPUs (AMD EPYC), summing to 8.7 min.", "Of these, the runs added for the analysis of the shells (methods run: r²SCAN+rVV10) used 72 vCPU-minutes.", "Of these, the runs added for the analysis of the Fermi level (methods run: r²SCAN+rVV10) used 67 vCPU-minutes.", "A calculation may also rest on runs that weren't added for it."]}}